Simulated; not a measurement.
{"formula": "GdN", "space_group": "Fm-3m", "property": "relaxed structure and ground state", "method": {"name": "HSEsol", "program": "dft", "in_general": "The crystal is relaxed with density functional theory in a plane-wave PAW code, using HSEsol, a hybrid of PBEsol with a quarter of exact exchange at short range, with spin. DFT starts from a learned potential's guess (PET-MAD or PET-OMat) where that lies near the starting structure, and from the starting structure too where the guess goes far. A few collinear magnetic orders are tried wherever a moment survives, and the relaxation keeps the starting symmetry unless such an order lowers it. All this is at 0 K, for perfectly ordered crystals, without zero-point energy, spin–orbit coupling, a Hubbard U or long-range dispersion forces. Here r²SCAN relaxes each crystal first and searches its magnetic orders. HSEsol then relaxes it again on a coarser k-mesh, and its energy is corrected to the usual mesh by the change that r²SCAN shows between the two. In HSE06, where we tested it, that leaves an error of about 2 meV per atom in an insulator, and up to 20 in a metal. Where both functionals give a crystal no moments and a gap of over 0.15 eV, and r²SCAN shows that the coarser mesh displaces its structure, that is corrected in the same way.", "caveats": ["HSEsol keeps HSE06's screening length, which HSE06's authors chose partly by its agreement with 13 solids' measured band gaps."]}, "notes": ["HSEsol began from r²SCAN's result, and ran on a coarser k-mesh. Its energy is corrected to the usual mesh by the change that r²SCAN shows between the two, which in a metal leaves it uncertain by 5 to 20 meV per atom."], "structure": {"cell": {"a": 4.939}, "sites": [["Gd", "4a", 0, 0, 0], ["N", "4b", 0.5, 0.5, 0.5]], "relaxed_in": "HSEsol", "starting_structure": "a measured one from the Crystallography Open Database", "before_relaxation": {"space_group": "Fm-3m", "cell": {"a": 4.999}, "sites": [["Gd", "4a", 0, 0, 0], ["N", "4b", 0.5, 0.5, 0.5]]}}, "values": {"volume_Å3_per_atom": 15.06, "density_g_per_cm3": 9.44, "formation_energy_eV_per_atom": -1.729, "band_gap_eV": 0.0, "magnetic_order": "ferromagnetic", "net_spin_moment_μB_per_formula_unit": 7.0, "largest_atomic_spin_moment_μB": 6.94}, "measured": ["Measured at an unlisted temperature: a = 4.999 Å (Wyckoff, Crystal Structures, volume 1, 1963; COD 9008638). The relaxed volume is 3.6% smaller."], "notes_on_the_results": {"notes": ["Relaxed GdN: space group Fm-3m, 2 atoms in the primitive cell, 15.06 Å³ per atom, 9.44 g/cm³", "Neighbours: Gd has 6 N at 2.47 Å and 12 Gd at 3.49 Å [GdN₆ octahedron]. N has 6 Gd at 2.47 Å.", "Formation energy: −1.729 eV per atom, from ferromagnetic hcp Gd (space group P6_3/mmc) and N₂ molecules.", "Magnetism: ferromagnetic, with a net moment of 7.00 μB per formula unit (μ₀M = 2.708 T). The pairs that N bridges at over 140° are Gd–N–Gd at 4.94 Å (180°). The moments within atomic spheres, whose radii are about 0.4 of each atom's shortest bond and so grow with it, are Gd 6.94, N −0.13 μB. r²SCAN searched the magnetic orders from six collinear starts, and its best with opposed spins was then relaxed in HSEsol too. In HSEsol that lies 10.1 meV per Gd above parallel spins, give or take 40 on these k-meshes, which is too little to rank them. Only one of the two has a gap, so they may differ in the state of their orbitals and not just in the coupling of their spins. In r²SCAN itself, the best order with opposed spins lies 10.4 meV per Gd above parallel spins.", "r²SCAN had relaxed the crystal to 15.38 Å³ per atom.", "Band gap (HSEsol): none, as the valence and conduction bands overlap, by at least 0.09 eV. The run keeps the crystal's symmetry, so it would miss a gap that needs orbitals or charges to order."]}, "run_times": {"this_calculation": ["r²SCAN single point, 10 runs (spin-polarised): from 2 s (2 atoms, 7×7×7 k-mesh) to 19 s (8 atoms, 432 k-points, light settings) on 4 vCPUs (AMD EPYC), summing to 1.8 min.", "r²SCAN single point, 2 runs (spin-polarised): 18 s (4 atoms, 4,000 k-points) and 22 s (8 atoms, 2,048 k-points) on 16 vCPUs (AMD EPYC).", "r²SCAN relaxation, 3 runs (2 atoms, spin-polarised): from 15 s (19×19×19 k-mesh, 2 steps) to 27 s (8,192 k-points, 4 steps) on 4 vCPUs (AMD EPYC), summing to 58 s.", "r²SCAN relaxation, 2 runs (spin-polarised, 5 steps): 44 s (4 atoms, 4,096 k-points) and 1.9 min (8 atoms, 2,048 k-points) on 16 vCPUs (AMD EPYC).", "r²SCAN+U single point, 12 runs (spin-polarised): from 2 s (2 atoms, 7×7×7 k-mesh) to 24 s (8 atoms, 432 k-points, light settings) on 4 vCPUs (AMD EPYC), summing to 1.8 min.", "r²SCAN+U single point, 2 runs (spin-polarised): 20 s (4 atoms, 4,096 k-points) and 22 s (8 atoms, 2,048 k-points) on 16 vCPUs (AMD EPYC).", "r²SCAN+U search for the lowest filling of the orbitals, 2 runs (2 atoms, 4×4×4 k-mesh, spin-polarised, light settings): 1 to 2 s each on 4 vCPUs (AMD EPYC).", "HSEsol single point, 4 runs (spin-polarised): from 43 s (2 atoms, 12×12×12 k-mesh) to 1.8 min (4 atoms, 864 k-points) on 16 vCPUs (AMD EPYC), summing to 5.1 min.", "PBEsol+U single point, 4 runs (spin-polarised): from 1 s (2 atoms, 4×4×4 k-mesh) to 3 s (4 atoms, 32 k-points) on 4 vCPUs (AMD EPYC), summing to 8 s.", "PBEsol+U search for the lowest filling of the orbitals, 2 runs (spin-polarised, light settings): 1 s (2 atoms, 4×4×4 k-mesh) and 2 s (4 atoms, 32 k-points) on 4 vCPUs (AMD EPYC).", "HSEsol relaxation, 2 runs (spin-polarised): 3.8 min (2 atoms, 12×12×12 k-mesh, 5 steps) and 11 min (4 atoms, 864 k-points, 6 steps) on 16 vCPUs (AMD EPYC).", "Together these used 6.8 vCPU-hours."]}}